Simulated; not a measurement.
{"formula": "Na3LiTl4Br8", "space_group": "R-3m", "property": "Bader charges", "method": {"name": "r²SCAN+rVV10, with Bader's analysis of the density", "program": "our DFT code", "known_error": "In our tests on over 100 crystals, our DFT code's and VASP's mean charges of an element differed by 0.01 e in the median, and by about 0.3 e at most, in perchlorates, where our DFT code's match a calculation with all the electrons."}, "notes": ["A Bader charge is not an oxidation state: in a salt it's usually smaller, and in an alloy it also counts how the atoms share the space.", "Our own script averages the atoms' charges, and gives any maximum of the density on a bond between two like atoms of a non-metal or metalloid to those atoms.", "The values leave out spin–orbit coupling.", "The remaining notes are on the crystal's structure and ground state.", "Without spin–orbit coupling, the gap in r²SCAN+rVV10 of a halide of Tl or Pb is typically about 10% too narrow.", "With spin–orbit coupling a gap in r²SCAN+rVV10 is usually too narrow, so it needn't be nearer the real one than the gap without."], "values": {"mean_charges_e": {"Na": 0.87, "Li": 0.92, "Tl": 0.66, "Br": -0.77}, "mean_basin_volumes_Å3": {"Na": 9.6, "Li": 4.4, "Tl": 31.7, "Br": 39.4}}, "structure": {"cell": {"a": 8.536, "c": 22.587}, "sites": [["Na", "9d", 0.5, 0, 0.5], ["Li", "3b", 0, 0, 0.5], ["Tl", "3a", 0, 0, 0], ["Tl", "9e", 0.5, 0, 0], ["Br", "6c", 0, 0, 0.2381], ["Br", "18h", 0.1622, 0.8378, 0.5699]], "relaxed_in": "r²SCAN+rVV10", "starting_structure": "a calculated one from the Alexandria database"}, "ground_state": {"method": "r²SCAN+rVV10", "program": "our DFT code", "energy_above_hull_meV_per_atom": 37, "magnetic_order": "none"}, "run_times": {"this_property": ["Our DFT code, r²SCAN+rVV10 single point with Bader charges (16 atoms, 108 k-points): 14 s on 16 vCPUs (Intel Xeon)."]}}